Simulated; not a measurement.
{"material": "amorphous SiO₂/largely crystalline HfO₂ with an oxide layer of 50% Ca and 50% Sn", "family": "dipole layers between amorphous silica and largely crystalline hafnia", "design": {"dopant": "Sn", "codopant": "Ca", "share": 50}, "added_cations_1e14_per_cm2": {"Ca": 3.63, "Sn": 3.63}, "method": "Learned potentials made this structure. NEP89 quenched the two films, and PET-MAD relaxed them, and then, with every mass set to 25 u, melted the middle of the stack at 5000 K, held it at 3200 K for 4.5 ps, cooled it to 1400 K in 9 ps and then to 100 K, and relaxed it. r²SCAN at 500 eV (PAW, Γ point, dipole correction) then relaxed it for up to 12 steps, towards 0.12 eV/Å. Atoms tagged 0 stayed where the potentials put them, and those tagged 2 moved as one body. The undoped stacks' and crystalline oxides' values were calculated beforehand in the DFT code, with the same PAW files. A threshold shift is the vacuum step of a blank, which is the same stack with a layer of HfO₂, less this stack's.", "check_against_measurements": "This method missed its check: for six elements, differences between mean shifts were 0.32 V off, where 0.25 was allowed and predicting no change gives 0.44. That supports a large change's direction, and not its size. The other quantities are unchecked. No measured shift was compared for Ca. No measured shift was compared for Sn.", "limits": "There is no silicon channel, gate metal or fixed charge, and the layer was put at the interface by hand. The potentials have no explicit long-range electrostatics. PET-MAD's energies favour large dipoles more than r²SCAN's do, so it probably exaggerates differences between layers. The slab's free faces can set its gap. The melt's height is fixed by an assumed volume for each oxide, which the added thickness mostly repeats.", "note": "This is one small glass. Its step scatters from glass to glass by 0.6 to 1.2 V, depending on the layer, so only the mean of many is a prediction. A state's shares are as the DFT code divides it among the atoms, and another division would give other shares.", "zero_of_the_shifts": "The blank only adds HfO₂ to HfO₂, which should shift nothing, yet its vacuum step lies 0.26 ± 0.05 V from that of the stack with no layer, for an unknown cause. So the zero of these shifts is unsure by about that much, and those from the blank were mostly more negative than the measured ones.", "threshold_shift_of_all_cells_V": {"mean": -0.522, "standard_error": 0.074, "cells": 123, "mean_from_the_stack_with_no_layer": -0.273}, "r2SCAN": {"vacuum_step_hafnia_less_silica_eV": -1.085, "slab_gap_eV": 2.784, "highest_filled_state_shares": {"Si": 0.0, "O": 0.95, "Hf": 0.04, "Ca": 0.0, "Sn": 0.0}, "lowest_empty_state_shares": {"Si": 0.08, "O": 0.52, "Hf": 0.0, "Ca": 0.0, "Sn": 0.39}, "threshold_shift_V": -0.937, "largest_force_left_eV_per_angstrom": 0.064, "dopants": {"Ca": {"effective_coordination_number": 5.31, "oxygen_bond_angstrom": 2.389, "share_of_its_oxygens_on_Si": 0.37, "share_of_its_oxygens_on_Hf": 0.79}, "Sn": {"effective_coordination_number": 4.51, "oxygen_bond_angstrom": 1.988, "share_of_its_oxygens_on_Si": 0.61, "share_of_its_oxygens_on_Hf": 0.5}}, "Si_O_Si_bridges": 39, "oxygens_on_one_Si": 18, "O_O_bonds": 0}, "structure_from_the_learned_potentials": {"cell_angstrom": [10.5, 10.5, 29.0], "elements": "Si O Si O Si O Si Si O O O Si O Si O O O Si O O O O Si O Si O O O O Si O O O O O O Si Si Si Si Si O O O O O Si O O O O O O O O O Si O O O Si Si O O O Si O Si O O Si Si O O Hf Hf O O Hf O Hf O O O O Hf Hf O Hf O Hf O O Hf O O O O O Hf O Hf O O O O Hf O O O O Hf O O Hf O O Hf Hf O O Hf O Hf Hf O Hf O O O Hf O O O Hf O O O O O O Hf Hf O O Ca O O O O O O O Sn Sn O O Sn O O Ca Ca Sn Ca", "tags": "01010000111111011111110110011001001011101000011110000010000101001101001012122112212112211222111221112121111122121111221112221212122122122212122211111111111111111111", "positions_angstrom": [[3.743, 9.258, 7.277], [3.193, 1.325, 12.178], [0.996, 9.025, 6.435], [5.266, 1.943, 13.828], [5.669, 6.847, 7.443], [3.729, 0.395, 7.49], [1.188, 6.043, 6.116], [9.689, 3.949, 5.885], [6.318, 9.404, 11.547], [5.296, 2.768, 11.375], [1.703, 2.497, 10.374], [8.69, 0.825, 9.226], [1.635, 8.036, 10.62], [1.64, 4.081, 10.673], [6.398, 7.084, 8.868], [5.984, 7.442, 13.28], [0.743, 1.011, 16.524], [5.333, 8.84, 12.731], [0.343, 4.63, 9.872], [8.425, 9.768, 9.675], [9.209, 2.354, 13.017], [3.804, 8.76, 12.172], [3.985, 4.706, 6.237], [7.222, 0.995, 15.131], [4.223, 6.075, 16.328], [5.349, 4.508, 5.312], [6.988, 3.467, 7.145], [9.057, 1.65, 10.555], [0.793, 8.354, 15.757], [10.188, 5.199, 8.55], [9.614, 4.097, 7.512], [4.808, 0.784, 16.178], [8.946, 6.193, 8.835], [3.477, 3.138, 6.476], [0.591, 0.796, 12.1], [4.702, 2.614, 8.558], [4.31, 2.463, 12.616], [7.876, 9.176, 11.098], [1.899, 1.128, 11.194], [4.295, 1.884, 7.173], [9.494, 1.1, 12.021], [2.595, 9.152, 6.128], [4.532, 5.652, 7.488], [8.241, 4.316, 5.179], [0.747, 9.041, 8.046], [1.051, 4.32, 12.197], [0.334, 7.718, 14.342], [7.997, 7.517, 10.924], [0.4, 6.071, 14.138], [8.18, 1.117, 6.141], [0.695, 7.567, 5.769], [9.844, 1.242, 8.15], [0.072, 10.287, 5.947], [0.232, 5.026, 5.298], [1.984, 0.0, 10.034], [2.716, 5.594, 5.712], [6.854, 4.629, 5.994], [5.634, 1.477, 6.361], [7.288, 1.22, 8.552], [3.723, 3.827, 13.173], [9.772, 1.103, 6.499], [5.675, 0.709, 14.811], [5.046, 8.304, 6.94], [3.22, 8.6, 8.67], [6.756, 5.011, 10.179], [7.568, 6.402, 9.747], [6.85, 6.189, 6.504], [1.814, 9.041, 9.349], [0.929, 5.877, 7.727], [10.278, 2.436, 5.701], [2.397, 7.898, 12.081], [7.044, 1.832, 7.056], [6.903, 8.321, 19.614], [3.111, 2.899, 21.808], [5.584, 1.16, 18.187], [1.862, 6.391, 23.394], [5.965, 4.646, 23.818], [9.333, 6.116, 18.163], [3.15, 9.98, 19.701], [0.716, 4.642, 23.821], [1.863, 2.893, 23.394], [4.366, 1.153, 20.08], [8.36, 2.893, 21.809], [1.18, 3.554, 14.562], [1.678, 3.674, 17.729], [9.774, 8.141, 22.29], [7.112, 2.894, 23.395], [4.352, 2.857, 18.157], [3.014, 2.96, 19.653], [0.718, 8.142, 23.815], [4.525, 8.145, 22.29], [5.639, 9.895, 22.005], [4.414, 4.623, 20.126], [5.663, 4.521, 18.312], [1.675, 9.646, 18.389], [0.718, 1.144, 23.817], [8.359, 6.397, 21.808], [7.026, 1.199, 19.733], [1.308, 8.4, 13.203], [6.006, 8.334, 17.679], [3.158, 4.647, 23.766], [8.037, 6.477, 19.658], [0.388, 6.39, 22.005], [3.1, 4.673, 10.223], [3.875, 8.088, 20.127], [1.429, 6.603, 18.746], [8.145, 9.905, 19.65], [9.402, 8.148, 20.136], [0.39, 2.894, 22.004], [3.109, 9.893, 21.807], [9.838, 2.806, 18.23], [9.775, 4.642, 22.291], [1.843, 4.556, 20.145], [6.482, 6.413, 18.25], [0.344, 0.825, 18.527], [9.554, 1.087, 20.157], [8.409, 1.147, 23.766], [1.861, 9.892, 23.392], [9.842, 4.155, 13.664], [6.894, 2.898, 17.761], [6.978, 10.126, 17.734], [9.775, 1.144, 22.291], [5.967, 1.144, 23.82], [7.111, 6.394, 23.393], [8.234, 2.855, 19.588], [3.16, 8.144, 23.765], [3.08, 6.246, 19.716], [3.159, 1.146, 23.76], [7.099, 4.54, 19.782], [8.406, 4.645, 23.763], [4.525, 4.645, 22.291], [9.539, 4.568, 20.24], [8.41, 8.144, 23.766], [8.359, 9.895, 21.809], [0.356, 4.871, 18.786], [5.639, 2.894, 22.006], [3.11, 6.394, 21.808], [5.968, 8.147, 23.817], [4.47, 9.812, 18.208], [0.386, 9.893, 22.005], [4.479, 7.702, 16.41], [4.527, 1.144, 22.289], [7.113, 9.894, 23.396], [5.638, 6.396, 22.003], [9.229, 8.11, 14.173], [2.862, 9.528, 16.293], [9.446, 9.969, 18.071], [9.304, 3.58, 15.527], [2.854, 6.416, 12.405], [8.716, 10.132, 12.191], [3.898, 5.716, 17.915], [5.526, 5.075, 16.14], [7.297, 8.05, 16.084], [0.504, 2.934, 16.306], [2.313, 5.057, 13.708], [1.872, 1.304, 19.73], [2.975, 5.822, 15.388], [7.545, 7.027, 14.408], [5.302, 9.827, 14.032], [8.062, 5.202, 13.903], [8.616, 9.985, 15.887], [7.014, 3.358, 15.321], [4.977, 4.007, 9.918], [0.056, 8.026, 17.912]]}, "structure_after_r2SCAN": {"cell_angstrom": [10.5, 10.5, 29.0], "elements": "Si O Si O Si O Si Si O O O Si O Si O O O Si O O O O Si O Si O O O O Si O O O O O O Si Si Si Si Si O O O O O Si O O O O O O O O O Si O O O Si Si O O O Si O Si O O Si Si O O Hf Hf O O Hf O Hf O O O O Hf Hf O Hf O Hf O O Hf O O O O O Hf O Hf O O O O Hf O O O O Hf O O Hf O O Hf Hf O O Hf O Hf Hf O Hf O O O Hf O O O Hf O O O O O O Hf Hf O O Ca O O O O O O O Sn Sn O O Sn O O Ca Ca Sn Ca", "tags": "01010000111111011111110110011001001011101000011110000010000101001101001012122112212112211222111221112121111122121111221112221212122122122212122211111111111111111111", "positions_angstrom": [[3.743, 9.258, 7.277], [3.181, 1.119, 12.103], [0.996, 9.025, 6.435], [5.243, 1.529, 13.79], [5.669, 6.847, 7.443], [3.729, 0.395, 7.49], [1.188, 6.043, 6.116], [9.689, 3.949, 5.885], [6.292, 9.249, 11.437], [5.372, 2.517, 11.36], [1.67, 2.278, 10.255], [8.684, 0.76, 9.202], [1.629, 7.716, 10.485], [1.622, 3.86, 10.59], [6.398, 7.084, 8.868], [6.035, 7.123, 13.004], [0.463, 0.384, 16.282], [5.316, 8.514, 12.53], [0.366, 4.546, 9.829], [8.39, 9.688, 9.598], [9.025, 2.083, 13.058], [3.812, 8.385, 11.929], [3.985, 4.706, 6.237], [7.193, 0.449, 15.003], [4.249, 5.398, 16.226], [5.349, 4.508, 5.312], [6.988, 3.467, 7.145], [9.059, 1.516, 10.564], [0.84, 7.86, 15.621], [10.188, 5.199, 8.55], [9.614, 4.097, 7.512], [4.794, 0.184, 16.091], [8.946, 6.193, 8.835], [3.477, 3.138, 6.476], [0.552, 0.736, 12.163], [4.702, 2.614, 8.558], [4.357, 2.164, 12.581], [7.862, 9.058, 11.015], [1.836, 0.974, 11.194], [4.295, 1.884, 7.173], [9.441, 0.918, 12.025], [2.595, 9.152, 6.128], [4.532, 5.652, 7.488], [8.241, 4.316, 5.179], [0.747, 9.041, 8.046], [1.036, 3.964, 12.125], [0.352, 7.353, 14.18], [8.022, 7.411, 10.903], [0.401, 5.712, 13.99], [8.18, 1.117, 6.141], [0.695, 7.567, 5.769], [9.844, 1.242, 8.15], [0.072, 10.287, 5.947], [0.232, 5.026, 5.298], [1.848, -0.243, 10.153], [2.716, 5.594, 5.712], [6.854, 4.629, 5.994], [5.634, 1.477, 6.361], [7.288, 1.22, 8.552], [3.812, 3.548, 13.131], [9.772, 1.103, 6.499], [5.633, 0.225, 14.714], [5.046, 8.304, 6.94], [3.22, 8.6, 8.67], [6.737, 4.95, 10.154], [7.548, 6.338, 9.724], [6.85, 6.189, 6.504], [1.782, 8.876, 9.346], [0.929, 5.877, 7.727], [10.278, 2.436, 5.701], [2.393, 7.549, 11.945], [7.044, 1.832, 7.056], [6.947, 7.604, 19.461], [3.122, 2.146, 21.673], [5.614, 0.464, 18.094], [1.873, 5.638, 23.259], [5.976, 3.892, 23.683], [9.376, 5.414, 18.028], [3.171, 9.246, 19.54], [0.726, 3.889, 23.685], [1.873, 2.14, 23.259], [4.378, 0.402, 19.941], [8.371, 2.14, 21.673], [1.161, 3.122, 14.465], [1.684, 2.913, 17.584], [9.785, 7.388, 22.155], [7.123, 2.14, 23.26], [4.38, 2.152, 18.06], [3.02, 2.229, 19.529], [0.729, 7.389, 23.679], [4.535, 7.392, 22.155], [5.65, 9.142, 21.869], [4.42, 3.901, 19.995], [5.682, 3.826, 18.198], [1.732, 8.998, 18.164], [0.728, 0.391, 23.682], [8.37, 5.643, 21.672], [7.051, 0.484, 19.637], [1.32, 8.084, 13.066], [6.087, 7.649, 17.531], [3.169, 3.894, 23.631], [8.082, 5.758, 19.51], [0.399, 5.637, 21.869], [3.101, 4.453, 10.219], [3.879, 7.356, 19.984], [1.458, 5.874, 18.595], [8.187, 9.191, 19.526], [9.437, 7.412, 20.004], [0.401, 2.141, 21.869], [3.12, 9.14, 21.671], [9.822, 2.122, 18.096], [9.786, 3.888, 22.156], [1.845, 3.818, 20.008], [6.565, 5.7, 18.054], [0.348, 0.154, 18.348], [9.596, 0.361, 20.006], [8.42, 0.394, 23.631], [1.872, 9.139, 23.256], [9.836, 3.842, 13.62], [6.916, 2.199, 17.656], [7.028, 9.464, 17.615], [9.786, 0.391, 22.155], [5.978, 0.39, 23.684], [7.122, 5.641, 23.258], [8.235, 2.153, 19.462], [3.17, 7.39, 23.63], [3.082, 5.52, 19.596], [3.17, 0.392, 23.624], [7.103, 3.839, 19.668], [8.417, 3.892, 23.628], [4.535, 3.892, 22.156], [9.549, 3.848, 20.098], [8.421, 7.391, 23.631], [8.37, 9.142, 21.674], [0.375, 4.142, 18.653], [5.649, 2.141, 21.87], [3.12, 5.641, 21.672], [5.978, 7.393, 23.682], [4.52, 9.077, 18.062], [0.397, 9.14, 21.869], [4.596, 7.006, 16.25], [4.538, 0.39, 22.153], [7.124, 9.141, 23.26], [5.649, 5.643, 21.868], [9.262, 7.778, 13.98], [2.991, 8.822, 16.135], [9.498, 9.245, 17.958], [9.327, 3.269, 15.494], [2.824, 6.082, 12.367], [8.717, 9.934, 12.131], [3.944, 5.06, 17.812], [5.475, 4.33, 16.014], [7.357, 7.507, 15.901], [0.456, 2.326, 16.132], [2.299, 4.659, 13.628], [1.886, 0.581, 19.568], [2.922, 5.282, 15.362], [7.58, 6.69, 14.139], [5.174, 9.398, 13.888], [8.068, 4.852, 13.738], [8.683, 9.508, 15.801], [7.08, 2.816, 15.181], [5.005, 3.867, 10.011], [0.12, 7.324, 17.746]]}, "run_times": ["melt and quench of 2 cells with the learned potential PET-MAD, 64 runs (164 atoms): 2,916 to 5,098 s each on 4 vCPUs (AMD EPYC, Intel Xeon).", "r²SCAN relaxation, 128 runs (164 atoms): 119 to 1,020 s each on 16 vCPUs (AMD EPYC, Intel Xeon).", "HSE06 single point, 2 runs (164 atoms): 821 to 843 s each on 16 vCPUs (Intel Xeon)."]}